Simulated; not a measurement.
{"formula": "PdPtSe2", "space_group": "P-4m2", "property": "orbital make-up of the electronic states", "method": {"name": "r²SCAN, with Löwdin's projections of the states", "program": "our DFT code", "known_error": "In our tests on 61 crystals, our DFT code and VASP agreed within 0.05 eV on a centre and 1 point on a share nine times in ten, but another choice of orbitals often changes a share by 10 to 60% of itself, and typically moves a centre by 0.1 eV, or by 0.3 for an early metal's d and 0.7 for a metal's p."}, "notes": ["Our DFT code projects the states on free atoms' orbitals, made orthogonal by Löwdin's method, and our own script averages over energy, so counts and shares are approximate.", "A shell's centre is the mean energy of the middle 80% of its filled states, over all its element's atoms, and its marks are the means around their 10% and 90% points. Its count includes its share of the bonds, so a formally empty shell has one too.", "Energies are from the Fermi level, and states are counted down to −12 eV, or −17 for Se 4p. A shell may have gaps between its marks, so its centre is a mean and needn't be a level. Weight in a distant band can pull a mark far out, and the centre too.", "Densities of states are of both spins, and are converged to about 5%, except beside narrow peaks and in dips. Those at the Fermi level are averaged over about 0.1 eV, so beside a steep edge they take in its tail.", "The rest of the states lies in shells that aren't named, such as most elements' outer s, or in no orbital, as between the atoms. Most metals' empty p shells aren't projected on, so their neighbours' counts and shares take in part of that weight.", "These states are calculated without spin–orbit coupling, which would split Pt 5d and Se 4p."], "values": {"filled_shells": {"Pd 4d": {"electrons_per_atom": 9.0, "centre_eV": -2.38, "lower_mark_eV": -4.8, "upper_mark_eV": -0.9}, "Pt 5d": {"electrons_per_atom": 8.8, "centre_eV": -2.44, "lower_mark_eV": -5.3, "upper_mark_eV": -0.8}, "Se 4p": {"electrons_per_atom": 4.3, "centre_eV": -3.66, "lower_mark_eV": -6.1, "upper_mark_eV": -0.6}}, "states_at_the_fermi_level_per_eV_per_atom": 0.12, "mean_states_per_eV_per_atom_in_ranges_from_the_fermi_level": {"−1.5 to 0 eV": 1.09, "−0.3 to 0 eV": 0.51, "0 to 0.3 eV": 0.052, "0 to 1.5 eV": 0.18}, "shares_at_the_fermi_level_percent": {"Se 4p": 42, "Pt 5d": 26, "Pd 4d": 24, "the rest": 9}, "states_at_the_fermi_level_per_eV_per_atom_of_its_element": {"Pd 4d": 0.12, "Pt 5d": 0.13, "Se 4p": 0.1}}, "structure": {"cell": {"a": 3.671, "c": 12.924}, "sites": [["Pd", "2g", 0, 0.5, 0.1257], ["Pt", "2g", 0, 0.5, 0.6244], ["Se", "1a", 0, 0, 0], ["Se", "1d", 0, 0, 0.5], ["Se", "2e", 0, 0, 0.2514]], "relaxed_in": "r²SCAN", "starting_structure": "a calculated one, made by putting other elements into a structure from the Materials Project or the Crystallography Open Database and relaxing it with the learned potential PET-OMat"}, "ground_state": {"method": "r²SCAN", "program": "our DFT code", "energy_above_hull_meV_per_atom": 26, "magnetic_order": "none"}, "notes_on_the_results": {"notes": ["Within 1.5 eV of the Fermi level the density of states, per eV and atom and averaged over about 0.1 eV, is highest (1.41) at −1.30 eV. It stays above half of that from −2.63 to −0.23 eV, which reaches beyond those 1.5 eV. Within 1.5 eV of the Fermi level it is lowest (0.045) at +0.20 eV.", "The remaining notes are on the crystal's structure and ground state.", "Spin–orbit coupling takes the ground state's density of states at the Fermi level from 0.12 to 0.15 per eV per atom."]}, "run_times": {"this_property": ["Our DFT code, r²SCAN single point with density of states (8 atoms, 300 k-points, 1,620-point k-mesh for the density of states): 20 s on 16 vCPUs (AMD EPYC)."]}}